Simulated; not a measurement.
{"material": "amorphous Ge₂₃Te₆₀Se₁₇", "family": "infrared chalcogenide glasses", "design": {"base": "Te", "second": "Ge", "second_percent": 23, "third": "Se", "third_percent": 17, "fourth": null, "fourth_percent": 0}, "nominal_atomic_percent": {"Ge": 23.0, "Se": 17.0, "Te": 60.0}, "method": "A learned potential (a NEP) cooled 6 melts of about 100 atoms (starting temperature 1200 K) at 0.7 K/ps, under 0.3 GPa, and another, PET-MAD, annealed them. r²SCAN+rVV10 then relaxed each glass's atoms and volume at 0 K. The melts were cooled under a load, which was chosen to bring six trial glasses near their measured densities. So fast a quench leaves more disorder than a real glass has, and the composition may really crystallise or unmix. VASP then calculated the cells in r²SCAN+rVV10 at one k-point, without spin. A cell counts as relaxed if no force is over 0.15 eV/Å. A learned potential proposes how the ions follow a strain or a field, and directions in which it slides are pinned. That can leave one cell's modulus a fifth too high. The moduli are Voigt's averages, an upper bound. Neighbours are counted within 0.4 Å of the sum of their covalent radii but not across four-membered rings, and their means are over the atoms. The mean bond length averages each kind of bond's median. The formation energy is from the elements' crystals and molecules, whose runs had their own cutoff and k-meshes, with no correction. The electrons' responses are plain r²SCAN's. The spectrum is of independent electrons on a finer mesh, with the empty bands raised by HSE06's shift. Tauc's line is fitted where α is 100,000 to 400,000 per cm. The index is at 1550 nm, from that spectrum alone. The index leaves out the defects' absorption, below the Tauc gap or under 0.25 eV in r²SCAN. A nearly gapless cell's index can be a fifth from the others'.", "check_against_measurements": {"summary": "Against measurements on chalcogenide films and glasses, this method's mean error, and its root-mean-square error in a change, were: density 3% low and 4% (32 cases, and 1 with no value); Young's modulus 14% low and 20% (32 cases); index 7% high and 11% (18 cases); dielectric constant κ 4% high and 24% (8 cases, and 2 with no value); Tauc gap 22% low and 29% (27 cases). Over amorphous materials of all sorts, they were 1% high and 2% for 50 bond lengths, and 1% high and 13% for 53 coordination numbers. Between like materials the Tauc gap did no better than predicting no change. There were too few cases to judge dielectric constant κ. No formation energy or thermal conductivity was compared.", "properties": {"density": {"bar": "met", "least_change_taken_as_resolved": "10%"}, "Young's modulus": {"bar": "missed, with an error in a change of 20%, against a bar of 13% and 44% for predicting no change", "least_change_taken_as_resolved": "22%"}, "refractive index": {"bar": "missed, with an error in a change of 11%, against a bar of 3.5% and 22% for predicting no change", "least_change_taken_as_resolved": "13%"}, "mean bond length": {"bar": "missed, with an error in a change of 2.7% among films, against a bar of 2% and 22% for predicting no change", "least_change_taken_as_resolved": "4%"}, "mean coordination number": {"bar": "missed, with an error in a change of 13% (15% among films), against a bar of 10% and 69% for predicting no change", "least_change_taken_as_resolved": "17%"}}, "failed": {"Tauc gap, between like materials": "an error in a change of 29%, against a bar of 9% and 24% for predicting no change"}}, "remarks": ["Tauc's line is fitted to the cells' mean r²SCAN spectrum of independent electrons, raised by that much, where α is 100,000 to 400,000 cm⁻¹."], "density_g_per_cm3": {"mean": 5.148, "standard_error": 0.024, "cells": 6}, "youngs_modulus_gpa": {"mean": 18.245, "standard_error": 0.521, "cells": 6}, "refractive_index": {"mean": 3.881, "standard_error": 0.08, "cells": 4}, "static_dielectric_constant": {"mean": 22.57, "standard_error": 0.994, "cells": 2}, "tauc_gap_ev": {"mean": 0.769, "standard_error": 0.028, "cells": 4}, "mean_coordination": {"mean": 2.543, "standard_error": 0.01, "cells": 6}, "mean_bond_length_angstrom": {"mean": 2.627, "standard_error": 0.003, "cells": 6}, "formation_energy_ev_per_atom": {"mean": 0.01, "standard_error": 0.002, "cells": 6}, "reuss_lower_bound_on_youngs_modulus_gpa": 15.858, "neighbours": {"Ge": {"Ge": {"number": 0.087, "median_distance_angstrom": 2.498}, "Se": {"number": 1.384, "median_distance_angstrom": 2.392}, "Te": {"number": 2.348, "median_distance_angstrom": 2.633}}, "Se": {"Ge": {"number": 1.873, "median_distance_angstrom": 2.392}, "Te": {"number": 0.157, "median_distance_angstrom": 2.563}}, "Te": {"Ge": {"number": 0.9, "median_distance_angstrom": 2.633}, "Se": {"number": 0.044, "median_distance_angstrom": 2.563}, "Te": {"number": 1.256, "median_distance_angstrom": 2.827}}}, "spectrum": {"note": "Near and below the gap it includes the defect states that so fast a quench leaves.", "photon_energy_ev": [0.3, 0.8, 1.3, 1.8, 2.3, 2.8, 3.3, 3.8], "epsilon_2": [0.0, 1.688, 5.481, 10.02, 12.909, 12.891, 11.291, 9.409]}, "notes_on_the_results": {"remarks": ["Cell 3 gave no response to a field. Its gap in r²SCAN is under 0.25 eV, which is too narrow for a finite field.", "Cell 4 gave no response to a field. The electrons didn't reach self-consistency.", "HSE06's highest filled and lowest empty levels at Γ, which may be a defect's, lie 0.98, 0.77, 0.36, 1.01 eV apart in the cells. It puts the six levels on each side of the gap 0.36 eV further apart, on average, than r²SCAN does.", "The cells' own indices are 3.920, 3.889, 4.079, 3.662, and those cells' mean density is 5.133 g/cm³.", "These cells' mean spectrum absorbs at the index's wavelength (α is about 20,000 cm⁻¹), so that figure is the real part."]}, "run_times": ["melt and quench on a learned NEP in LAMMPS, and an anneal on PET-MAD-S 1.6, 6 runs (100 atoms): 1,023 to 1,561 s each on 4 vCPUs (AMD EPYC).", "r²SCAN+rVV10 relaxation in VASP, 6 runs (100 atoms): 924 to 3,063 s each on 16 vCPUs (AMD EPYC, Intel Xeon).", "r²SCAN response to a field in VASP, 2 runs (100 atoms): 3,524 to 11,043 s each on 16 vCPUs (AMD EPYC).", "r²SCAN+rVV10 force constants in VASP, 2 runs (100 atoms): 782 to 824 s each on 16 vCPUs (AMD EPYC).", "r²SCAN+rVV10 elastic constants in VASP, 6 runs (100 atoms): 967 to 1,757 s each on 16 vCPUs (AMD EPYC, Intel Xeon).", "HSE06 levels in VASP, 4 runs (100 atoms): 238 to 324 s each on 16 vCPUs (AMD EPYC).", "r²SCAN optical spectrum in VASP, 4 runs (100 atoms): 603 to 1,152 s each on 16 vCPUs (AMD EPYC).", "r²SCAN response to a field in VASP, with no result, 2 runs: 134 to 8,214 s each on 16 vCPUs (AMD EPYC)."]}